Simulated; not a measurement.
{"formula": "CoPd4Au", "space_group": "Pmmm", "property": "electric field gradients and quadrupole couplings", "method": {"name": "r²SCAN", "program": "our DFT code", "known_error": "These runs use our DFT code's usual PAW data, as the ground state did."}, "notes": ["The gradients are for atoms at rest. Vzz is the tensor's principal value of largest size. A coupling is the size of eQVzz/h, for the isotope's tabulated quadrupole moment Q (Stone, IAEA, INDC(NDS)-0833, 2021). A site's number counts its element's sites in the structure's order.", "Spin–orbit coupling is left out, which can move the gradients at and beside Au. In our tests it moved some heavy elements' by next to nothing, and Bi's in Bi₂Se₃ by over half.", "The gradients are those of the magnetic state, whose order, uneven filling of the orbitals or slight distortion can give a site a gradient or an asymmetry that the structure's symmetry forbids. Where it makes a site's atoms differ, the largest is given. An NQR line leaves out the hyperfine field of that order, which would split it.", "The remaining notes are on the crystal's structure and ground state.", "r²SCAN puts the magnetic metals Cr, Fe and Co too low in energy beside many of their compounds, so one that has been made can seem unstable, most of all where that element is among its competing phases.", "r²SCAN can give a metal moments that are too large, or that the real one lacks, and can choose the wrong order."], "caution": "Some of these results are doubtful; see the notes after them.", "structure": {"cell": {"a": 2.764, "b": 3.865, "c": 8.372}, "sites": [["Co", "1a", 0, 0, 0], ["Pd", "2q", 0, 0, 0.3232], ["Pd", "2t", 0.5, 0.5, 0.1554], ["Au", "1h", 0.5, 0.5, 0.5]], "relaxed_in": "r²SCAN", "starting_structure": "a calculated one from the Alexandria database"}, "values": {"sites": {"Co": {"Vzz_1e21_V_per_m2": -3.12, "asymmetry": 0.54, "isotope": "59Co", "quadrupole_coupling_size_MHz": 31.7, "highest_NQR_line_MHz": 6.58}, "Pd1": {"Vzz_1e21_V_per_m2": -1.71, "asymmetry": 0.07, "isotope": "105Pd", "quadrupole_coupling_size_MHz": 27.3, "highest_NQR_line_MHz": 8.18}, "Pd2": {"Vzz_1e21_V_per_m2": 1.28, "asymmetry": 0.48, "isotope": "105Pd", "quadrupole_coupling_size_MHz": 20.4, "highest_NQR_line_MHz": 5.87}, "Au": {"Vzz_1e21_V_per_m2": -3.23, "asymmetry": 0.84, "Vzz_axis": "along a (towards a neighbouring Au)", "isotope": "197Au", "quadrupole_coupling_size_MHz": 42.7, "highest_NQR_line_MHz": 23.7}}}, "ground_state": {"method": "r²SCAN", "program": "our DFT code", "energy_above_hull_meV_per_atom": 30, "magnetic_order": "ferromagnetic"}, "notes_on_the_results": {"notes": ["By Löwdin's projections in our DFT code, Au's d orbitals hold 9.71 electrons, and dxy + dx²−y² − (dxz + dyz)/2 − dz² is +0.01, with z along the axis of Vzz. These counts move charge from anions to cations, so they compare only between sites with like neighbours, and to about 0.03 electron. A positive imbalance makes Vzz more positive, but uneven p orbitals, which aren't counted, often outweigh it.", "The gradient at Pd1 and Pd2 is what is left of large parts that cancel. In our repeats of gradients over 0.3 × 10²¹ V/m² that passed our other checks, our DFT code's and VASP's sizes differed by over a quarter at 3 of 36 sites of Pd.", "The gradient at Au is less sure than the known error says. Those of linear gold(I) were 11 to 38% too small, and those of square-planar gold(III) up to 1.9 mm/s off, most of all where the measured one is near zero.", "At Co, Pd1 and Pd2, a coarser mesh of k-points may change the gradient by up to a quarter, or by 0.04 × 10²¹ V/m² where it is small.", "Where the asymmetry is near 1, Vzz's sign and axis say little."]}, "run_times": {"this_property": ["Our DFT code, r²SCAN single point with electric field gradients (6 atoms, 4,200 k-points, spin-polarised): 56 s on 16 vCPUs (Intel Xeon).", "Our DFT code, r²SCAN single point with electric field gradients on a coarser k-mesh as a check (6 atoms, 2,040 k-points, spin-polarised): 3.3 min on 4 vCPUs (Intel Xeon).", "Our DFT code, r²SCAN single point (6 atoms, 936 k-points, spin-polarised): 1.9 min on 4 vCPUs (AMD EPYC).", "Together these used 36 vCPU-minutes."]}}